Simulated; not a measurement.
{"formula": "Mo4Mn3", "space_group": "P6/mmm", "property": "relaxed structure and formation energy", "method": {"name": "r²SCAN", "program": "dft", "known_error": "On magnetic metals in our tests, it missed measured formation enthalpies by 0.08 eV per atom and volumes by 2% on average. Its competing phases and elements may have used any of our builds. Put on one zero, their energies agreed within 0.13 meV per atom in nine of ten, but about one magnetic run in fifty ended in another state."}, "notes": ["A learned potential took the relaxation's first steps, and DFT finished it. No distortion of lower symmetry was looked for, except any that an order of spins or orbitals brings, so the crystal may be unstable against one.", "The hull is built from a list of measured and predicted phases of these elements, in the same method. Most of those were relaxed by a learned potential and then loosely by DFT, which in a few left the potential's cell as it was.", "In our tests the cohesive energies of 22 transition metals missed by 0.4 eV per atom on average, and a compound carries its elements' errors in proportion.", "The states at the Fermi level are averaged over about 0.1 eV.", "A label such as Mo1 counts that element's sites, in the structure's order.", "The formation energy is relative to bcc Mo and antiferromagnetic δ-Mn (lower in r²SCAN than its usual form).", "Our list of phases has no other structure of this formula, so none was compared.", "A non-collinear magnetic order, of which none was calculated, may be lower.", "r²SCAN can give a metal moments that are too large, or that the real one lacks, and can choose the wrong order."], "caution": "Some of these results are doubtful; see the notes after them.", "structure": {"cell": {"a": 4.88, "c": 4.861}, "sites": [["Mo", "2c", "1/3", "2/3", 0], ["Mo", "2e", 0, 0, 0.245], ["Mn", "3g", 0.5, 0, 0.5]], "relaxed_in": "r²SCAN", "before_relaxation": {"source": "a calculated one from the Alexandria database", "space_group": "P6/mmm", "cell": {"a": 4.778, "c": 4.871}, "sites": [["Mo", "2c", "1/3", "2/3", 0], ["Mo", "2e", 0, 0, 0.2491], ["Mn", "3g", 0.5, 0, 0.5]]}}, "values": {"formation_energy_eV_per_atom": 0.108, "energy_above_hull_meV_per_atom": 108, "cohesive_energy_eV_per_atom": 4.49, "band_gap_eV": 0.0, "states_at_fermi_level_per_eV_per_atom": 0.58, "unenhanced_sommerfeld_coefficient_mJ_per_K2_per_mol_of_atoms": 1.37, "density_g_per_cm3": 9.09, "volume_Å3_per_atom": 14.32, "magnetic_order": "antiferromagnetic", "kind_of_order_is_decided_in_this_method": true, "net_moment_μB_per_formula_unit": 0.0, "dimensions_of_bonding": 3, "is_polar": false, "nearest_neighbours_Å": {"Mo–Mo": 2.38, "Mn–Mn": 2.44, "Mo–Mn": 2.74}, "neighbours": {"Mo1": "6 Mn at 2.81 Å and 9 Mo (3 at 2.82 and 6 at 3.06 Å)", "Mo2": "8 Mo (1 at 2.38, 1 at 2.48 and 6 at 3.06 Å) and 6 Mn at 2.74 Å", "Mn": "4 Mn at 2.44 Å and 8 Mo (4 at 2.74 and 4 at 2.81 Å) [icosahedron]"}, "lowest_mixture_of_other_formulas": [{"formula": "Mo", "share_of_atoms": 0.571}, {"formula": "Mn", "share_of_atoms": 0.429}], "energy_above_that_mixture_meV_per_atom": 108}, "notes_on_the_results": {"notes": ["In its magnetic order, a distortion strains the crystal by up to 0.4% and shifts atoms by up to 0.08 Å, which is averaged out in the structure that is given."]}, "run_times": {"relaxation_and_ground_state": ["The learned potential PET-OMat, first guess at the structure, which DFT may not use (7 atoms): 9 s on 4 vCPUs (AMD EPYC).", "r²SCAN single point, 11 runs: from 6 s (7 atoms, 5×5×5 k-mesh, spin-polarised) to 28 s (14 atoms, 196 k-points, spin-polarised, light settings) on 4 vCPUs, summing to 2.8 min.", "r²SCAN single point, 11 runs (14 atoms, spin-polarised): from 10 s (256 k-points, light settings) to 32 s (500 k-points) on 16 vCPUs (AMD EPYC), summing to 3.3 min.", "r²SCAN relaxation, 10 runs (spin-polarised): from 9 s (7 atoms, 8×8×8 k-mesh, 8 steps) to 61 s (14 atoms, 500 k-points, 6 steps) on 16 vCPUs (AMD EPYC), summing to 4.8 min.", "r²SCAN single point, 3 runs (7 atoms, spin-polarised, light settings): from 18 s (384 k-points) to 22 s (7×7×7 k-mesh) on 4 vCPUs, summing to 61 s.", "r²SCAN single point with band energies (14 atoms, 500 k-points, bands at 192 k-points, spin-polarised): 54 s on 16 vCPUs (AMD EPYC).", "Together these used 2.7 vCPU-hours."]}}